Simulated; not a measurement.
{"formula": "AgAu4Sn", "space_group": "C2/m", "property": "Bader charges", "method": {"name": "r²SCAN, with Bader's analysis of the density", "program": "our DFT code", "known_error": "In our tests on over 100 crystals, our DFT code's and VASP's mean charges of an element differed by 0.01 e in the median, and by about 0.3 e at most, in perchlorates, where our DFT code's match a calculation with all the electrons."}, "notes": ["A Bader charge is not an oxidation state: in a salt it's usually smaller, and in an alloy it also counts how the atoms share the space.", "Our own script averages the atoms' charges, and gives any maximum of the density on a bond between two like atoms of a non-metal or metalloid to those atoms.", "Electrons between the atoms, as in an electride, count as an atom's unless the density has a maximum there.", "The values leave out spin–orbit coupling."], "structure": {"cell": {"a": 5.058, "b": 8.977, "c": 5.091, "beta": 107.57}, "sites": [["Ag", "2a", 0, 0, 0], ["Au", "4g", 0, 0.3326, 0], ["Au", "4h", 0, 0.1645, 0.5], ["Sn", "2d", 0, 0.5, 0.5]], "relaxed_in": "r²SCAN", "starting_structure": "a calculated one from the Alexandria database"}, "values": {"mean_charges_e": {"Ag": 0.22, "Au": -0.26, "Sn": 0.82}, "mean_basin_volumes_Å3": {"Ag": 16.0, "Au": 19.3, "Sn": 17.1}}, "ground_state": {"method": "r²SCAN", "program": "our DFT code", "energy_above_hull_meV_per_atom": 53, "magnetic_order": "none"}, "run_times": {"this_property": ["Our DFT code, r²SCAN single point with Bader charges (6 atoms, 864 k-points): 39 s on 4 vCPUs (AMD EPYC)."]}}